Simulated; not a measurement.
{"formula": "Bi2Te2Se", "space_group": "P2_1/m", "property": "relaxed structure and formation energy", "method": {"name": "r²SCAN+rVV10", "program": "dft", "known_error": "On compounds with a large volume per atom in our tests, it missed measured formation enthalpies by 0.06 eV per atom and volumes by 1.7% on average. Its competing phases and elements may have used any of our builds. Put on one zero, their energies agreed within 0.13 meV per atom in nine of ten, but about one magnetic run in fifty ended in another state."}, "notes": ["DFT took every step of the relaxation. No distortion of lower symmetry was looked for, except any that an order of spins or orbitals brings, so the crystal may be unstable against one.", "The values with spin–orbit coupling rest on a further run, with no atom moved. All the others leave it out. In our tests on four compounds of Pb, formation energies lay 0.12 eV per atom below measured enthalpies on average without the coupling, and 0.03 below with it.", "The hull is built from a list of measured and predicted phases of these elements, in the same method. Most of those were relaxed by a learned potential and then loosely by DFT, which in a few left the potential's cell as it was.", "Without spin–orbit coupling, which lowers free atoms of Tl, Pb, Bi and Po, the cohesive energy is too high.", "A label such as Bi1 counts that element's sites, in the structure's order.", "The formation energy is relative to rhombohedral Bi, trigonal Te and trigonal Se.", "Its two gaps alone don't show whether spin–orbit coupling has inverted the bands.", "Without spin–orbit coupling, the gap in r²SCAN+rVV10 of a compound of Pb, Bi or Po can be far wider than the real one, as it is in PbTe and Bi₂Te₃.", "With spin–orbit coupling a gap in r²SCAN+rVV10 is usually too narrow, unless the bands are inverted, so it needn't be nearer the real one than the gap without."], "caution": "Some of these results are doubtful; see the notes after them.", "values": {"formation_energy_eV_per_atom": -0.248, "energy_above_hull_meV_per_atom": 95, "cohesive_energy_eV_per_atom": 2.81, "band_gap_eV": 0.43, "gap_is_direct": false, "least_direct_gap_eV": 0.8, "density_g_per_cm3": 7.56, "volume_Å3_per_atom": 33.03, "magnetic_order": "none", "formation_energy_with_spin_orbit_eV_per_atom": -0.164, "band_gap_with_spin_orbit_eV": 0.09, "least_direct_gap_with_spin_orbit_eV": 0.35, "dimensions_of_bonding": 3, "is_polar": false, "nearest_neighbours_Å": {"Bi–Se": 2.82, "Bi–Te": 3.02}, "neighbours": {"Bi1": "3 Se (2 at 2.82 and 1 at 2.91 Å) and 4 Te (1 at 3.23, 1 at 3.40 and 2 at 3.59 Å)", "Bi2": "6 Te (3 at 3.02, 1 at 3.27 and 2 at 3.29 Å) [BiTe₆ octahedron, angles 83 to 95°]", "Te1": "4 Bi (2 at 3.02, 1 at 3.23 and 1 at 3.40 Å)", "Te2": "6 Bi at 3.02 to 3.59 Å", "Se": "3 Bi (2 at 2.82 and 1 at 2.91 Å)"}, "lowest_mixture_of_other_formulas": [{"formula": "Bi4Te3Se3", "space_group": "R3m", "share_of_atoms": 0.667, "formation_energy_eV_per_atom": -0.365, "structure_is_from": "the Materials Project"}, {"formula": "Bi2Te3", "space_group": "R-3m", "share_of_atoms": 0.333, "formation_energy_eV_per_atom": -0.268, "structure_is_from": "the Materials Project"}], "energy_above_that_mixture_meV_per_atom": 85, "lower_form_from_a_second_start": {"space_group": "P2_1/m", "cell": {"a": 7.569, "b": 4.306, "c": 12.972, "beta": 124.42}, "sites": [["Bi", "2e", 0.2291, 0.25, 0.1398], ["Bi", "2e", 0.2757, 0.25, 0.5295], ["Te", "2e", 0.7523, 0.25, 0.3152], ["Te", "2e", 0.7602, 0.25, 0.6723], ["Se", "2e", 0.7783, 0.25, 1.0093]]}}, "measured": ["Measured on Bi2Te2Se (kawazulite, rhombohedral tetradymite-type, R-3m): band gap 0.3 eV (single crystal, 295 K, infrared reflectance with Kramers-Kronig analysis).", "Measured on Bi2Te2Se (R-3m): band gap 0.3 eV.", "Measured on Bi2Te2Se (R-3m): band gap 0.3 eV (n-type).", "Measured on Bi2Te2Se (kawazulite, R-3m): density 7.5 g/cm³.", "Measured on Bi2Te2Se (kawazulite, R-3m): density 8.08 g/cm³ (calculated from X-ray cell).", "Measured on Bi2Te2Se (R-3m): formation enthalpy -112 kJ/mol.", "Measured on Bi2Te2Se (R-3m): formation enthalpy -0.232 eV/atom.", "Measured on Bi2Te2Se (R-3m): formation enthalpy -112 kJ/mol, or -0.232 eV/atom."], "structure": {"cell": {"a": 6.26, "b": 4.349, "c": 12.386, "beta": 101.61}, "sites": [["Bi", "2e", 0.1125, 0.25, 0.1495], ["Bi", "2e", 0.2796, 0.25, 0.5878], ["Te", "2e", 0.6333, 0.25, 0.2397], ["Te", "2e", 0.8106, 0.25, 0.6152], ["Se", "2e", 0.7451, 0.25, 0.9628]], "relaxed_in": "r²SCAN+rVV10", "before_relaxation": {"source": "a calculated one from the Alexandria database", "space_group": "P2_1/m", "cell": {"a": 6.309, "b": 4.433, "c": 12.497, "beta": 102.07}, "sites": [["Bi", "2e", 0.1104, 0.25, 0.1494], ["Bi", "2e", 0.2816, 0.25, 0.5864], ["Te", "2e", 0.6375, 0.25, 0.241], ["Te", "2e", 0.8024, 0.25, 0.6132], ["Se", "2e", 0.7469, 0.25, 0.961]]}}, "notes_on_the_results": {"notes": ["With a gap as narrow as this crystal's, r²SCAN+rVV10 can put the wrong valley lowest, as it does in Ge.", "Through its 4 Te and 3 Se, Bi1 shares edges with 9 Bi, and corners with 4 Bi. Through its 6 Te, Bi2 shares edges with 11 Bi, and corners with 4 Bi (Bi–Te–Bi 168 to 175°).", "Started from a learned potential's guess instead, DFT relaxes the crystal into another form, with space group P2_1/m and 34.88 Å³ per atom, which is 52 meV per atom lower.", "Neighbours in that form: Bi1 has 3 Se (1 at 2.82 and 2 at 2.87 Å) and 3 Te (2 at 3.22 and 1 at 3.27 Å) [BiSe₃Te₃ octahedron, angles 84 to 97°]. Bi2 has 6 Te at 3.03 to 3.31 Å [BiTe₆ octahedron, angles 79 to 96°]. Te1 has 4 Bi (2 at 3.04, 1 at 3.27 and 1 at 3.31 Å). Te2 has 5 Bi (1 at 3.03, 2 at 3.22 and 2 at 3.28 Å). Se has 3 Bi (1 at 2.82 and 2 at 2.87 Å). The shortest Bi–Bi distance is 3.95 Å.", "The other values and the later notes are of the crystal, and not of that form.", "The crystal lies 95 meV per atom above another structure of this formula, one from the Materials Project in space group R-3m. That structure has a formation energy of −0.343 eV per atom and 33.9 Å³ per atom, and is listed with 5 atoms in its primitive cell. On its own mesh of k-points, that structure's gap is 0.7 eV in r²SCAN+rVV10 (a full calculation, which looks between those k-points, may find it up to 1 eV narrower, or closed). The Materials Project or the COD lists a sample in that space group.", "No moments survive from a start with parallel spins.", "The band gap is indirect, from a point near k = (0.27, 0.1, −0.58) to a point near k = (0.5, 0.42, −0.5). The least direct gap lies at a point near k = (0.5, 0.43, −0.03). Here k is in the reciprocal axes of the conventional cell."]}, "run_times": {"relaxation_and_ground_state": ["The learned potential PET-MAD, first guess at the structure, which DFT may not use (10 atoms): 14 s on 4 vCPUs (Intel Xeon).", "r²SCAN+rVV10 single point, 3 runs (10 atoms): from 11 s (36 k-points) to 19 s (36 k-points, spin-polarised) on 4 vCPUs (AMD EPYC), summing to 48 s.", "r²SCAN+rVV10 single point (10 atoms, 120 k-points): 18 s on 16 vCPUs (Intel Xeon).", "r²SCAN+rVV10 relaxation, 4 runs (10 atoms): from 11 s (36 k-points, 5 steps) to 22 s (120 k-points, 6 steps) on 16 vCPUs (AMD EPYC), summing to 59 s.", "r²SCAN+rVV10 single point with band energies, 3 runs (10 atoms, 72 k-points): from 13 s (bands at 88 k-points) to 18 s (bands at 128 k-points) on 16 vCPUs (AMD EPYC), summing to 45 s.", "r²SCAN+rVV10 single point with band energies, 2 runs (10 atoms, 72 k-points, bands at 17 k-points): 17 to 18 s each on 4 vCPUs (AMD EPYC).", "r²SCAN+rVV10+SOC single point with band energies, 2 runs (10 atoms, 36 k-points): 18 s (bands at 17 k-points) and 30 s (with a search for the band edges over many further k-points) on 16 vCPUs.", "Together these used 52 vCPU-minutes."]}}